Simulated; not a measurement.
{"formula": "P2S7", "space_group": "P2_1/c", "property": "point defect", "of": {"defect": "Br on S's site", "site": ["S", "4e", 0.4476, 0.0969, 0.6187]}, "method": {"name": "HSE06 supercell at one k-point, with the atoms held where r²SCAN+rVV10 left them after a search in PBEsol, and corrected for its size", "program": "VASP 6.6.1, with our DFT code for the band gap and the permittivities, and pydefect 0.10.1 for the correction"}, "notes": ["Only the nearest neighbours are listed, so longer bonds may be left out.", "The remaining notes are on the crystal's structure and ground state.", "The gap in r²SCAN+rVV10 is typically 20 to 30% too narrow, by our tests."], "caution": "Some of these results are doubtful; see the notes after them.", "values": {"host_band_gap_eV": 2.96, "stable_charges": [1, 0, -1], "transition_levels": [{"charges": "+1/0", "above_valence_band_eV": 1.71, "below_conduction_band_eV": 1.25}, {"charges": "0/-1", "above_valence_band_eV": 1.83, "below_conduction_band_eV": 1.13}]}, "structure": {"cell": {"a": 6.506, "b": 10.755, "c": 12.64, "beta": 93.64}, "sites": [["P", "4e", 0.02, 0.1824, 0.1005], ["P", "4e", 0.3432, 0.7059, 0.8197], ["S", "4e", 0.0325, 0.6461, 0.8224], ["S", "4e", 0.0766, 0.2204, 0.9414], ["S", "4e", 0.1533, 0.6571, 0.1058], ["S", "4e", 0.2336, 0.0708, 0.1548], ["S", "4e", 0.2875, 0.6205, 0.3942], ["S", "4e", 0.404, 0.7404, 0.6605], ["S", "4e", 0.4476, 0.0969, 0.6187]], "relaxed_in": "r²SCAN+rVV10", "starting_structure": "a calculated one from the Materials Project"}, "ground_state": {"method": "r²SCAN+rVV10", "program": "our DFT code", "energy_above_hull_meV_per_atom": 0, "magnetic_order": "none"}, "notes_on_the_results": {"notes": ["Charges from +1 to −1 were calculated, in a supercell of 72 atoms whose images lie 12.6 Å apart. There, at one mean-value k-point, away from Γ, VASP relaxed twelve defect structures with PBEsol, and then, with r²SCAN+rVV10, the best at each charge that the defect held. A relaxation stops, often at its first step in the second functional, once it is predicted to gain under 4 meV more in the first or 8 meV in the second, and that gain is counted. One that runs out of steps may have up to 50 meV left. The size correction (after Kumagai and Oba) uses a static permittivity of 4.6 to 6.9 by axis. Of three sites it is on the one that is lowest at a charge of +1, by 0.78 and 1.05 eV in PBEsol. Its other charges were started only there, and on another site its levels may differ. Of the seven sites that S has, only three were calculated.", "VASP then ran HSE06 on three of the defect's structures and on the perfect cell, with the atoms held. Those are the states that were stable in r²SCAN or might become so, and the hybrid hasn't tested any other charge. The valence-band top is the perfect cell's highest level, moved by r²SCAN's step from its k-point to the true top, and the gap of 3.0 eV is HSE06's by our DFT code.", "As the Fermi level rises through the gap, the defect's charge goes from +1 to 0, then −1. (+1/0) lies 1.71 eV above the valence-band top and 1.25 eV below the conduction-band bottom. (0/−1) lies 1.83 eV above the valence-band top and 1.13 eV below the conduction-band bottom.", "Counting from the valence-band top, the study from r²SCAN+rVV10's energies, in the same gap, has (+1/0) at 1.56 eV; (0/−1) at 1.80 eV.", "At a charge of +1, it has 1 P at 2.17 Å, where S had 1 P at 1.92 Å. At a charge of 0, with one unpaired electron and 82% of the atoms' spin on one Br, one P and one S, it has 1 P at 2.36 Å, where S had 1 P at 1.92 Å, and lies 0.4 Å off the site. At a charge of −1, it has 1 P at 2.59 Å and 2 S at 2.94 to 3.09 Å, where S had 1 P at 1.92 Å, and lies 0.8 Å off the site, and one S atom has moved 0.8 Å away from the defect's site.", "The charge 0 is stable by only 0.06 eV, which is within this method's error, so it may not be stable at all. HSE06 often makes so wide a gap too narrow, by a few tenths of an eV or, in the widest, by over 2 eV, so levels may lie further from one edge or both than is given, and one just inside the true gap may be missed."], "on_the_method": {"known_error": "Twenty donors' levels were 0.13 eV from measured ones on average, but the eight deeper than 0.1 eV were 0.3 off and the worst 1.2."}}, "run_times": {"this_property": ["Our DFT code, r²SCAN single point (36 atoms, 12 k-points): 14 s on 4 vCPUs (AMD EPYC).", "Our DFT code, r²SCAN single point (36 atoms, 54 k-points): 11 s on 16 vCPUs (AMD EPYC).", "Our DFT code, r²SCAN single point with band energies, 3 runs (36 atoms, 12 k-points): from 10 s (bands at 9 k-points) to 25 s (bands at 61 k-points) on 16 vCPUs (AMD EPYC), summing to 51 s.", "Our DFT code, HSE06 single point with band energies (36 atoms, 8 k-points, bands at 2 k-points): 2.9 min on 32 vCPUs (AMD EPYC).", "Our DFT code, r²SCAN single point with band energies (36 atoms, 24 k-points, bands at 4 k-points): 12 s on 16 vCPUs (AMD EPYC).", "Our DFT code, r²SCAN DFPT Γ-point phonons, permittivity and Born charges with their ground state (36 atoms, 24 k-points, further k-points of its own for the field's response): 3.0 min on 16 vCPUs (AMD EPYC).", "pydefect, finite-size charge corrections, 13 runs: 2 to 3 s each on 4 vCPUs (AMD EPYC), summing to 35 s.", "Its runs, timed or not, include those on the perfect crystal, and the semilocal search for the defect's structures."]}}